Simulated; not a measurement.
{"formula": "BaSrAg2Te2F2", "space_group": "P4mm", "property": "band gap under pressure", "method": {"name": "r²SCAN, from cells of slightly less and more volume with the shape and atoms relaxed, at 0 K", "program": "dft", "known_error": "In our tests of r²SCAN on nine mostly stiff crystals without moments, the gap's dE/d ln V was on average 1.0 eV from the measured one and its dE/dP 7 meV per GPa, though a soft crystal's error per GPa can be many times that."}, "notes": ["The slopes leave out spin–orbit coupling, which can change them.", "The remaining notes are on the crystal's structure and ground state.", "r²SCAN puts Cu's and Ag's filled d levels too high, so such a compound's gap is typically 0.6 to 1.1 eV too narrow, and can close.", "With spin–orbit coupling a gap in r²SCAN is usually too narrow, so it needn't be nearer the real one than the gap without."], "values": {"gap_slope_with_pressure_meV_per_GPa": 64.7, "gap_slope_with_log_volume_eV": -3.08, "least_direct_gap_slope_with_log_volume_eV": -3.08, "hydrostatic_bulk_modulus_GPa": 47.6}, "structure": {"cell": {"a": 4.439, "c": 9.715}, "sites": [["Ag", "2c", 0.5, 0, 0], ["Ba", "1a", 0, 0, 0.3634], ["Sr", "1b", 0.5, 0.5, 0.6436], ["Te", "1a", 0, 0, 0.8091], ["Te", "1b", 0.5, 0.5, 0.1925], ["F", "2c", 0.5, 0, 0.5159]], "relaxed_in": "r²SCAN", "starting_structure": "a calculated one from the Open Quantum Materials Database"}, "ground_state": {"method": "r²SCAN", "program": "dft", "energy_above_hull_meV_per_atom": 7, "band_gap_eV": 1.92, "band_gap_with_spin_orbit_eV": 1.72, "magnetic_order": "none"}, "notes_on_the_results": {"notes": ["With 2% less and more volume (steps of 0.02 in ln V), and the shape and atoms relaxed, the pressure changes by +0.99 and −0.91 GPa, which is a bulk modulus of 47.6 GPa. Each 1% of volume changes a by 0.22% and c by 0.56%.", "The r²SCAN gap changes by +61 meV when squeezed and by −62 meV when stretched, so dE/d ln V is −3.08 eV and dE/dP is 64.7 meV per GPa.", "The gap stays direct, so the least direct gap has nearly the same slope."]}, "run_times": {"this_property": ["r²SCAN relaxation in a fixed cell, 7 runs (8 atoms, 196 k-points): from 18 s (1 step) to 34 s (4 steps) on 4 vCPUs (AMD EPYC), summing to 3.0 min.", "r²SCAN single point with band energies, 3 runs (8 atoms, 75 k-points, bands at 30 k-points): 14 to 15 s each on 4 vCPUs (AMD EPYC), summing to 44 s.", "Together these used 15 vCPU-minutes."]}}